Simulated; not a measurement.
{"formula": "Ba5PdP", "space_group": "P2_1/m", "property": "Bader charges", "method": {"name": "r²SCAN+rVV10, with Bader's analysis of the density", "program": "our DFT code", "known_error": "In our tests on over 100 crystals, our DFT code's and VASP's mean charges of an element differed by 0.01 e in the median, and by about 0.3 e at most, in perchlorates, where our DFT code's match a calculation with all the electrons."}, "notes": ["Sites are numbered by element in the order of the structure's list, and are given only where an element's atoms differ by 0.05 e or more.", "A Bader charge is not an oxidation state: in a salt it's usually smaller, and in an alloy it also counts how the atoms share the space.", "Our own script averages the atoms' charges, and gives any maximum of the density on a bond between two like atoms of a non-metal or metalloid to those atoms.", "The remaining notes are on the crystal's structure and ground state.", "r²SCAN+rVV10 can give a metal moments that are too large, or that the real one lacks, and can choose the wrong order."], "caution": "Some of these results are doubtful; see the notes after them.", "structure": {"cell": {"a": 8.456, "b": 4.47, "c": 17.456, "beta": 89.61}, "sites": [["Ba", "2e", 0.0783, 0.25, 0.2112], ["Ba", "2e", 0.1223, 0.25, 0.5925], ["Ba", "2e", 0.391, 0.25, 0.7889], ["Ba", "2e", 0.6142, 0.25, 0.5857], ["Ba", "2e", 0.7794, 0.25, 0.0025], ["Pd", "2e", 0.6409, 0.25, 0.3684], ["P", "2e", 0.0826, 0.25, 0.888]], "relaxed_in": "r²SCAN+rVV10", "starting_structure": "a calculated one from the Alexandria database"}, "values": {"mean_charges_e": null}, "ground_state": {"method": "r²SCAN+rVV10", "program": "our DFT code", "energy_above_hull_meV_per_atom": 52, "magnetic_order": "ferromagnetic", "kind_of_order_is_decided_in_this_method": false}, "notes_on_the_results": {"notes": ["A run for this analysis departs from the ground state's: a moment differs by 0.58 μB. So one of the two isn't converged, or they are in different states. For that reason its figures, which follow, don't count as the crystal's values.", "Bader charges, in e, as each element's mean: Ba +0.76, Pd −1.87 and P −1.92.", "Where an element's atoms differ, their charges by site are: Ba1 +0.95, Ba2 +0.48, Ba3 +0.63, Ba4 +0.65 and Ba5 +1.07.", "The atoms' regions have mean volumes, in Å³, of: Ba 47.7, Pd 47.8 and P 43.5.", "The remaining notes are on the crystal's structure and ground state.", "The magnetic order is undecided, since a rougher run with opposed spins, which are slight within the atomic spheres, ended near or below parallel spins and wasn't followed up."]}, "run_times": {"this_property": ["Our DFT code, r²SCAN+rVV10 single point with Bader charges (14 atoms, 128 k-points, spin-polarised): 24 min on 16 vCPUs (Intel Xeon)."]}}